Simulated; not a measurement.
{"series": "Capture at the levels of Zn_Hf in Hf₀.₅Zr₀.₅O₂ in hafnia's polar orthorhombic form, with Hf and Zr in alternate (001) planes", "what_changes": "the charge", "about": "These values are gathered from the members' own records, and the series may have further members that aren't given here. A pair of members is compared in the methods that have both. The methods disagree on it if two put it in opposite orders, each by more than any stated margin, and it's otherwise too close to tell if one is within that margin. Signs are counted likewise. A percentage is null where the mean size is within the margin. Agreement between methods doesn't show that they're right.", "quantities": [{"quantity": "the level above the valence band, in eV", "methods_and_checks": ["DFT, in supercells of 120 to 224 sites, with the screened hybrid HSE06, r²SCAN with 1/ε∞ of exact exchange (DD-r²SCAN), the middle-range hybrid HISS and plain r²SCAN. Each has its own band edges and its own curves, along the line between the two charges' minima. A small v is a vacancy. HSE06's levels passed their lab check, missing 55 measured ones, mostly in Si, Ge and GaN, by 0.13 eV on average (10% of the gap), while HISS's and r²SCAN's failed it. HSE06's differences within a host missed by 0.14 eV, nearly their own mean size, its only three in oxides were about 0.4 eV too shallow, and no gate oxide or silicon nitride was checked."], "members": [{"member": "(0/-1)", "note": "-1 is never the stable charge. Its own record has further notes.", "HSE06": 1.79, "DD-r²SCAN": 1.9, "HISS": 2.31, "r²SCAN": 0.73}, {"member": "(-1/-2)", "note": "-1 is never the stable charge. Its own record has further notes.", "HSE06": 1.03, "DD-r²SCAN": 1.47, "HISS": 1.6, "r²SCAN": 0.37}], "agreement": {"margin": 0.03, "all methods": {"on_each_member's_sign": {"disagree": 0}, "on_each_pair's_order": {"disagree": 0}}, "DD-r²SCAN against HSE06": {"on_each_member's_sign": {"disagree": 0}, "on_each_pair's_order": {"disagree": 0}, "mean_difference": 0.275, "mean_absolute_difference_as_percent_of_the_mean_size": 19.5, "mean_absolute_difference_in_changes_between_members_as_percent_of_their_mean_size": 43.4}, "HISS against HSE06": {"on_each_member's_sign": {"disagree": 0}, "on_each_pair's_order": {"disagree": 0}, "mean_difference": 0.545, "mean_absolute_difference_as_percent_of_the_mean_size": 38.7, "mean_absolute_difference_in_changes_between_members_as_percent_of_their_mean_size": 6.6}, "r²SCAN against HSE06": {"on_each_member's_sign": {"disagree": 0}, "on_each_pair's_order": {"disagree": 0}, "mean_difference": -0.86, "mean_absolute_difference_as_percent_of_the_mean_size": 61.0, "mean_absolute_difference_in_changes_between_members_as_percent_of_their_mean_size": 52.6}}}, {"quantity": "the mean of the two charges' relaxation energies, in eV", "methods_and_checks": ["DFT, in supercells of 120 to 224 sites, with the screened hybrid HSE06, r²SCAN with 1/ε∞ of exact exchange (DD-r²SCAN), the middle-range hybrid HISS and plain r²SCAN. Each has its own band edges and its own curves, along the line between the two charges' minima. A small v is a vacancy. These missed their lab check: 20 in HSE06, mostly in GaN, were too large by 0.17 eV on average (53% of their mean), as an offset and not a factor, though changes within a host were good to 28%."], "members": [{"member": "(0/-1)", "note": "-1 is never the stable charge. Its own record has further notes. HSE06's, HISS's and r²SCAN's rest on an extended curve.", "HSE06": 3.59, "DD-r²SCAN": 3.6, "HISS": 4.3}, {"member": "(-1/-2)", "note": "-1 is never the stable charge. Its own record has further notes. r²SCAN's rests on an extended curve.", "HSE06": 1.21, "DD-r²SCAN": 1.32, "HISS": 1.51, "r²SCAN": 0.88}]}, {"quantity": "the classical barrier to capturing an electron, in eV, where the level is in the gap and the curves give one under 2.5", "methods_and_checks": ["DFT, in supercells of 120 to 224 sites, with the screened hybrid HSE06, r²SCAN with 1/ε∞ of exact exchange (DD-r²SCAN), the middle-range hybrid HISS and plain r²SCAN. Each has its own band edges and its own curves, along the line between the two charges' minima. A small v is a vacancy. These missed their lab check: half of 16 in HSE06 were 0.12 to 2.3 eV where the measured activation energy is under 0.09, so a high one doesn't show that the real capture is slow."], "members": [{"member": "(0/-1)", "note": "-1 is never the stable charge. Its own record has further notes. HSE06's, DD-r²SCAN's, HISS's and r²SCAN's rest on an extended curve.", "HSE06": 0.03, "DD-r²SCAN": 0.0, "HISS": 0.05, "r²SCAN": 0.01}, {"member": "(-1/-2)", "note": "-1 is never the stable charge. Its own record has further notes."}]}, {"quantity": "the classical barrier to capturing a hole, in eV, where the level is in the gap and the curves give one under 2.5", "methods_and_checks": ["DFT, in supercells of 120 to 224 sites, with the screened hybrid HSE06, r²SCAN with 1/ε∞ of exact exchange (DD-r²SCAN), the middle-range hybrid HISS and plain r²SCAN. Each has its own band edges and its own curves, along the line between the two charges' minima. A small v is a vacancy. These missed their lab check: half of 16 in HSE06 were 0.12 to 2.3 eV where the measured activation energy is under 0.09, so a high one doesn't show that the real capture is slow."], "members": [{"member": "(0/-1)", "note": "-1 is never the stable charge. Its own record has further notes. r²SCAN's rests on an extended curve."}, {"member": "(-1/-2)", "note": "-1 is never the stable charge. Its own record has further notes. HSE06's, DD-r²SCAN's, HISS's and r²SCAN's rest on an extended curve.", "HSE06": 0.0, "DD-r²SCAN": 0.0, "HISS": 0.0, "r²SCAN": 0.04}]}]}